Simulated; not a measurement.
{"formula": "Mg2VBr6", "space_group": "P-31m", "property": "refractive index and optical absorption", "method": {"name": "r²SCAN+U+rVV10 by independent particles, moved to HSE06's gap, without excitons, local fields, phonons or spin–orbit coupling", "program": "dft", "known_error": "We have no test on magnets, and in our tests on 54 other crystals with direct gaps over 1.2 eV, it missed the refractive index measured below the gap by 3% on average."}, "notes": ["In a magnet one shift for all transitions is crude, and those within an ion's own shell, which colour many such crystals, are missing. Local fields would lower the index and the absorption most for light polarised perpendicular to its layers. In our tests on four layered semiconductors, that index less the one within the layers was 0.2 to 0.6 too high, so a large birefringence may be half the real one, and a small one many times too small or of the wrong sign.", "The onsets share the error of HSE06's gap. In our tests on 44 magnetic insulators of 3d metals, HSE06 missed the measured gap, mostly an edge of absorption, by 0.7 eV on average, and was usually too wide.", "The remaining notes are on the crystal's structure and ground state.", "In our tests on five chlorides and bromides, the gap in r²SCAN with a U was up to 1.5 eV too narrow.", "r²SCAN+U+rVV10 can choose the wrong magnetic order, or give one to a crystal that really has none."], "caution": "Some of these results are doubtful; see the notes after them.", "structure": {"cell": {"a": 6.608, "c": 6.237}, "sites": [["Mg", "2c", "1/3", "2/3", 0], ["V", "1a", 0, 0, 0], ["Br", "6k", 0.3315, 0, 0.2398]], "relaxed_in": "r²SCAN+U+rVV10 (U = 1 eV on V)", "starting_structure": "a guess, made by putting other elements into another crystal's structure, and relaxing or resizing it with learned potentials"}, "values": {"refractive_index_at_long_wavelengths": 1.86, "electronic_permittivity": 3.44, "refractive_index_at_589_nm": 1.89, "refractive_index_at_589_nm_by_polarisation": {"across c": 1.9, "along c": 1.86}, "birefringence_at_long_wavelengths": 0.037, "birefringence_at_589_nm": 0.041, "abbe_number": 39, "onset_of_direct_absorption_at_1_per_μm_eV": 5.39, "onset_above_band_gap_eV": 0.99, "onset_of_direct_absorption_at_10_per_μm_eV": 6.12, "direct_absorption_at_589_nm_per_μm": 0, "efficiency_of_an_ideal_solar_cell_0.5_μm_thick_by_direct_absorption_percent": 0.0}, "ground_state": {"method": "r²SCAN+U+rVV10", "program": "dft", "energy_above_hull_meV_per_atom": 0, "magnetic_order": "antiferromagnetic"}, "notes_on_the_results": {"notes": ["Every transition is moved up by 1.05 eV, which makes the least direct gap 4.43 eV, as in HSE06. The band gap in HSE06 is 4.40 eV, and without phonons nothing is absorbed between the two.", "The transition across r²SCAN+U+rVV10's least direct gap is forbidden or nearly so: its Kane energy 2|p|²/m is under 0.01 eV. The first transition at that point whose mean Kane energy is 1 eV or more lies 2.01 eV higher.", "Direct absorption that is under 1 per μm, but can still matter in a thick piece, begins at the least direct gap of 4.43 eV.", "Some polarisation reaches 1 per μm at 4.57 eV, but from 4.68 to 5.33 eV none does, and only at 5.95 eV do they all. By axis, it is first reached at 4.59 eV across c and 5.94 eV along c. In between, the strongest absorption falls back to 0.00 per μm, at 4.91 eV.", "Up to 11 eV, the mean ε₂, smoothed by 0.1 eV, has a peak of 6.6 at 9.6 eV.", "The order of its spins splits polarisations that the given structure makes alike, so the spread of the onsets is unsure, and the birefringence may owe something to that order.", "A weaker band lies below the main absorption, and the onset at 1 per μm may be either's."]}, "run_times": {"this_property": ["HSE06 single point with band energies (18 atoms, 12 k-points, bands at 4 k-points, spin-polarised): 49 s on 16 vCPUs (Intel Xeon).", "r²SCAN+U+rVV10 single point with independent-particle optics (18 atoms, 96 k-points, 170 bands, k·p interpolation between the k-points, spin-polarised): 2.2 min on 16 vCPUs (Intel Xeon).", "r²SCAN+U+rVV10 single point with independent-particle optics (18 atoms, 96 k-points, 1 k-point for the optics, 47 empty bands, spin-polarised): 77 s on 16 vCPUs (Intel Xeon).", "Together these used 69 vCPU-minutes."]}}